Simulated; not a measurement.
{"formula": "NaMg(SO4)F·2H2O", "space_group": "P2_1/m", "property": "effective masses", "method": {"name": "r²SCAN without spin–orbit coupling or phonons, as the bare bands' conductivity masses, averaged over each edge's carriers at 300 K", "program": "The DFT code and BoltzTraP2 26.3.1", "known_error": "We have no test on bands as narrow as its holes', whose masses depend strongly on the functional, and whose real carriers often hop as small polarons, while in our tests the electrons' masses of 12 semiconductors were 8% off HSE06's."}, "notes": ["A carrier's mass is the harmonic mean over directions.", "The distance to the next band is the least at one k-point, among the states within 0.1 eV of the edge.", "A density-of-states mass gives the effective density of states at 300 K, and can lie under the conductivity mass where a band isn't parabolic.", "Values are capped at 50 mₑ. A heavier mass is only rough, and the interpolation's noise can make it far too light.", "Coordinates of k are in the reciprocal axes of the conventional cell.", "The remaining notes are on the crystal's structure and ground state.", "The gap in r²SCAN is typically 20 to 30% too narrow, by our tests."], "values": {"electron_mass_mₑ": 0.53, "electron_masses_by_direction_mₑ": {"at 20° from c": 0.52, "at 20° from the normal to the bc plane": 0.53, "along b": 0.54}, "electron_density_of_states_mass_mₑ": 0.53, "effective_density_of_conduction_states_at_300_K_per_cm3": 9.6e+18, "conduction_bottom_at": "Γ", "distance_to_the_next_conduction_band_eV": 2.75, "hole_mass_mₑ": 11, "hole_masses_by_direction_mₑ": {"along b": 5.4, "at 14° from the normal to the ab plane": 12, "at 14° from a": "over 50"}, "hole_density_of_states_mass_mₑ": 9.0, "effective_density_of_valence_states_at_300_K_per_cm3": 6.7e+20, "valence_top_at": "zone-boundary point k = (0, 0, 0.5)", "distance_to_the_next_valence_band_eV": 0.07}, "structure": {"cell": {"a": 5.687, "b": 7.201, "c": 7.171, "beta": 113.2}, "sites": [["Na", "2e", 0.37, 0.25, 0.8051], ["Mg", "2a", 0, 0, 0], ["H", "4f", 0.3006, 0.5942, 0.3748], ["H", "4f", 0.4277, 0.0708, 0.3071], ["S", "2e", 0.8518, 0.25, 0.3072], ["O", "2e", 0.1123, 0.25, 0.4599], ["O", "2e", 0.6636, 0.25, 0.4077], ["O", "4f", 0.2019, 0.5825, 0.8245], ["O", "4f", 0.33, 0.5441, 0.2595], ["F", "2e", 0.118, 0.25, 0.9823]], "relaxed_in": "r²SCAN", "starting_structure": "a measured one from the Crystallography Open Database"}, "ground_state": {"method": "r²SCAN", "program": "dft", "energy_above_hull_meV_per_atom": 0, "magnetic_order": "none"}, "notes_on_the_results": {"notes": ["Holes, whose edge lies at the zone-boundary point k = (0, 0, 0.5): 5.41 mₑ along b, 12.5 at 14° from the normal to the ab plane and 52 at 14° from a, with a harmonic mean of 10.6. Their density-of-states mass, with all bands and valleys, is 8.96 mₑ. At the edge's own wavevector, the next band lies 0.28 eV lower. Among the states within 0.1 eV of the edge, that vertical distance falls to about 0.07 eV."]}, "run_times": {"this_property": ["r²SCAN single point with band energies, 5 runs (28 atoms, 40 k-points): from 9 s (bands at 62 k-points) to 27 s (bands at 320 k-points) on 16 vCPUs (AMD EPYC), summing to 83 s.", "BoltzTraP2, band interpolation and Boltzmann transport (28 atoms, 5 bands, 571 irreducible k-points): 6 s on 4 vCPUs (AMD EPYC).", "Together these used 23 vCPU-minutes."]}}